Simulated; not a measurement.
{"formula": "Ga2GeTe", "space_group": "I-42d", "property": "point defect", "of": {"defect": "Te vacancy"}, "method": {"name": "DD-RSH-CAM supercell at one k-point, with the atoms held where r²SCAN+rVV10 left them after a search in PBEsol, and corrected for its size", "program": "VASP 6.6.1, with our DFT code for the band gap and the permittivities, and pydefect 0.10.1 for the correction", "known_error": "Seven anion vacancies' levels were 0.2 eV from measured ones on average."}, "notes": ["Charges from +2 to −4 were calculated, in a supercell of 48 atoms whose images lie 11.1 Å apart. There, at one mean-value k-point, away from Γ, VASP relaxed 21 defect structures with PBEsol, and then, with r²SCAN+rVV10, the best at each charge that the defect held. A relaxation stops, often at its first step in the second functional, once it is predicted to gain under 4 meV more in the first or 8 meV in the second, and that gain is counted. One that runs out of steps may have up to 50 meV left. The size correction (after Kumagai and Oba) uses a static permittivity of 15.7 to 16.3 by axis.", "VASP then ran DD-RSH-CAM on seven of the defect's structures and on the perfect cell, with the atoms held. Those are the states that were stable in r²SCAN or might become so, and the hybrid hasn't tested any other charge. The valence-band top is the perfect cell's highest level, moved by r²SCAN's step from its k-point to the true top, and the gap of 1.3 eV is DD-RSH-CAM's by our DFT code. These values leave out spin–orbit coupling, which narrows the ground state's gap by 0.17 eV. DD-RSH-CAM's share of exact exchange falls from 100% at short range to 7% at long range, which is the inverse of the crystal's electronic permittivity, and is half way between at 0.4 Å.", "The remaining notes are on the crystal's structure and ground state.", "Without spin–orbit coupling, a narrow gap in r²SCAN+rVV10 of a compound of Sb, Te, Hg or Tl can be too wide as well as too narrow.", "With spin–orbit coupling a gap in r²SCAN+rVV10 is usually too narrow, so it needn't be nearer the real one than the gap without."], "caution": "Some of these results are doubtful; see the notes after them.", "structure": {"cell": {"a": 5.934, "c": 11.879}, "sites": [["Ga", "8d", 0.2056, 0.25, 0.125], ["Ge", "4a", 0, 0, 0], ["Te", "4b", 0, 0, 0.5]], "relaxed_in": "r²SCAN+rVV10", "starting_structure": "a calculated one from the Alexandria database"}, "values": {"host_band_gap_eV": 1.26, "stable_charges": null, "transition_levels": [{"charges": "+2/0", "above_valence_band_eV": 0.25, "below_conduction_band_eV": 1.01}, {"charges": "0/-2", "above_valence_band_eV": null, "below_conduction_band_eV": null}]}, "ground_state": {"method": "r²SCAN+rVV10", "program": "our DFT code", "energy_above_hull_meV_per_atom": 0, "magnetic_order": "none"}, "notes_on_the_results": {"notes": ["The study in r²SCAN has these doubts. The closed shell at a charge of −2 came out unstable beside a stable open one, from whose structure it wasn't started. So a lower form or spin of it may have been missed, and its energy and levels aren't settled. A charge more negative than −2 would be unusual for this defect, and isn't counted. That charge may be the lowest in mid-gap, so the energy there isn't settled. With the Fermi level at the conduction-band bottom, Ge on Te's site and a distant vacancy of Ge together cost 1.0 eV less, so there this vacancy may turn into such a pair. Whether a charge more negative than −2 is stable isn't known, since that turns on an energy that this method can't give. The hybrid ran only on its structures, so a level beside a charge of −2 and −3 isn't settled here either.", "As the Fermi level rises through the gap, the defect's charge seems to go from +2 to 0, then −2, then −3, then −4. (+2/0) lies 0.25 eV above the valence-band top and 1.01 eV below the conduction-band bottom. It takes more than one electron at once (negative U), and there the charge +1 lies 0.18 eV higher. (0/−2) isn't settled, and came out 0.90 eV above the valence-band top and 0.36 eV below the conduction-band bottom. It takes more than one electron at once (negative U), and there the charge −1 lies 0.12 eV higher. (−2/−3) isn't settled, and came out 1.03 eV above the valence-band top and 0.22 eV below the conduction-band bottom. (−3/−4) isn't settled, and came out 1.06 eV above the valence-band top and 0.20 eV below the conduction-band bottom.", "Counting from the valence-band top, the study from r²SCAN+rVV10's energies, in HSE06's gap of 1.1 eV, has (+2/0) at 0.16 eV; (0/−3) at 0.73 eV; (−3/−4) at 0.98 eV. That puts (+2/0) 0.97 eV, (0/−3) 0.40 eV and (−3/−4) 0.15 eV below HSE06's conduction-band bottom. Not all of that study's levels are settled.", "At a charge of +2, its 4 nearest Ga (at first 2.73 Å away) move about 0.35 Å outwards. At a charge of 0, its 4 nearest Ga (at first 2.73 Å away) move by up to 0.4 Å outwards and 0.7 Å inwards. At a charge of −2, its 4 nearest Ga (at first 2.73 Å away) move about 0.7 Å inwards. At a charge of −3, with one unpaired electron and 41% of the atoms' spin on two Ge, one Ga atom nearby moves 3.0 Å, into the empty site, and then has 3 Ga at 2.42 to 2.45 Å. At a charge of −4, one Ga atom nearby moves 3.0 Å, into the empty site, and then has 3 Ga at 2.42 to 2.45 Å.", "That near the valence-band top, and at so high a charge, (+2/0) may not lie in the gap at all, given the error of the correction for the cell's size. That near the conduction-band bottom, and at so high a charge, (−2/−3) and (−3/−4) may not lie in the gap at all, given the error of the correction for the cell's size. At a charge of −3 or −4 the defect has more electrons than its kind usually holds. The extra electrons may be trapped on the host's atoms beside it, and no run shows whether they would be lower if trapped far away.", "At a charge of −3 and −4 it has in effect become Ga on Te's site beside a vacancy of Ga. No barrier to that change was calculated, so a plain vacancy may persist, with other levels. Only the nearest neighbours are listed, so longer bonds may be left out."]}, "run_times": {"this_property": ["Our DFT code, r²SCAN DFPT permittivity and Born charges with their ground state (8 atoms, 200 k-points, further k-points of its own for the field's response): 8.3 min on 4 vCPUs (Intel Xeon Platinum 8259CL).", "Our DFT code, RPA@r²SCAN dielectric matrix at one q-point with its ground state (8 atoms, 4 k-points, 873 empty bands, 150 eV screening cutoff): 18 s on 16 vCPUs (AMD EPYC).", "Our DFT code, DD-RSH-CAM single point (8 atoms, 75 k-points): 37 s on 16 vCPUs (AMD EPYC).", "Our DFT code, DD-RSH-CAM's screened stand-in single point with band energies (8 atoms, 75 k-points, bands at 3 k-points): 78 s on 16 vCPUs (AMD EPYC).", "Our DFT code, r²SCAN single point, 2 runs (8 atoms): 12 s (75 k-points) and 16 s (200 k-points) on 4 vCPUs (Intel Xeon).", "Our DFT code, r²SCAN single point with band energies, 3 runs (8 atoms): from 6 s (5×5×5 k-mesh, bands at 4 k-points) to 23 s (147 k-points, bands at 3 k-points) on 4 vCPUs, summing to 51 s.", "Our DFT code, HSE06 single point with band energies (8 atoms, 75 k-points, bands at 3 k-points): 58 s on 16 vCPUs (AMD EPYC).", "Our DFT code, r²SCAN DFPT Γ-point phonons, permittivity and Born charges with their ground state (8 atoms, 200 k-points, further k-points of its own for the field's response): 3.3 min on 4 vCPUs (AMD EPYC 9R45).", "pydefect, finite-size charge corrections, 30 runs: 2 to 3 s each on 4 vCPUs, summing to 67 s.", "Its runs, timed or not, include those on the perfect crystal, and the semilocal search for the defect's structures."]}}